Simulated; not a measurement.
{"material": "amorphous SiO₂/largely crystalline HfO₂ with an oxide layer of 50% Hg and 50% Sc", "family": "dipole layers between amorphous silica and largely crystalline hafnia", "design": {"dopant": "Sc", "codopant": "Hg", "share": 50}, "added_cations_1e14_per_cm2": {"Hg": 3.63, "Sc": 3.63}, "method": "Learned potentials made this structure. NEP89 quenched the two films, and PET-MAD relaxed them, and then, with every mass set to 25 u, melted the middle of the stack at 5000 K, held it at 3200 K for 4.5 ps, cooled it to 1400 K in 9 ps and then to 100 K, and relaxed it. r²SCAN at 500 eV (PAW, Γ point, dipole correction) then relaxed it for up to 12 steps, towards 0.12 eV/Å. Atoms tagged 0 stayed where the potentials put them, and those tagged 2 moved as one body. The undoped stacks' and crystalline oxides' values were calculated beforehand in the DFT code, with the same PAW files. A threshold shift is the vacuum step of a blank, which is the same stack with a layer of HfO₂, less this stack's.", "check_against_measurements": "This method missed its check: for six elements, differences between mean shifts were 0.32 V off, where 0.25 was allowed and predicting no change gives 0.44. That supports a large change's direction, and not its size. The other quantities are unchecked. No measured shift was compared for Hg. Measured with Sc alone, in other stacks: −0.05 V for a whole film of its oxide, with fixed charge taken out (Adachi et al., ECS Transactions 11(4), 157, 2007).", "limits": "There is no silicon channel, gate metal or fixed charge, and the layer was put at the interface by hand. The potentials have no explicit long-range electrostatics. PET-MAD's energies favour large dipoles more than r²SCAN's do, so it probably exaggerates differences between layers. The slab's free faces can set its gap. The melt's height is fixed by an assumed volume for each oxide, which the added thickness mostly repeats.", "note": "This is one small glass. Its step scatters from glass to glass by 0.6 to 1.2 V, depending on the layer, so only the mean of many is a prediction. A state's shares are as the DFT code divides it among the atoms, and another division would give other shares.", "zero_of_the_shifts": "The blank only adds HfO₂ to HfO₂, which should shift nothing, yet its vacuum step lies 0.26 ± 0.05 V from that of the stack with no layer, for an unknown cause. So the zero of these shifts is unsure by about that much, and those from the blank were mostly more negative than the measured ones.", "left_out_of_the_mean_because": "the gap was under 0.2 eV", "r2SCAN": {"vacuum_step_hafnia_less_silica_eV": -0.588, "slab_gap_eV": 0.026, "highest_filled_state_shares": {"O": 0.96, "Si": 0.0, "Hf": 0.04, "Sc": 0.0, "Hg": 0.0}, "lowest_empty_state_shares": {"O": 0.64, "Si": 0.01, "Hf": 0.03, "Sc": 0.0, "Hg": 0.32}, "threshold_shift_V": -1.034, "largest_force_left_eV_per_angstrom": 0.107, "dopants": {"Hg": {"effective_coordination_number": 3.06, "oxygen_bond_angstrom": 2.236, "share_of_its_oxygens_on_Si": 0.5, "share_of_its_oxygens_on_Hf": 0.67}, "Sc": {"effective_coordination_number": 5.17, "oxygen_bond_angstrom": 2.079, "share_of_its_oxygens_on_Si": 0.35, "share_of_its_oxygens_on_Hf": 0.8}}, "Si_O_Si_bridges": 43, "oxygens_on_one_Si": 10, "O_O_bonds": 0}, "structure_from_the_learned_potentials": {"cell_angstrom": [10.5, 10.5, 29.0], "elements": "O Si O Si O O O Si Si Si Si O O O O O O O Si O O O O O O O O Si Si O O O Si Si Si Si O O O O O Si O Si Si O O Si O O O Si Si Si O O Si O O O O O O O O O O Si Si O O Si O O O O Hf O Hf O Hf O O O O O O O Hf O O O O Hf O Hf Hf Hf Hf Hf O O O O O O O O Hf Hf O O O O O O O O Hf Hf O O Hf O Hf O O Hf O Hf O Hf O O Hf O Hf O Hf Hf O Hf O O O Sc O O Hg O O Sc O O O O Hg Hg Sc Sc O Hg", "tags": "111000110111011110001100110111010010110011110001111000000001000001000001122112111111121221121221221122221211112111222112122222222112112122121122111111111111111111", "positions_angstrom": [[8.664, 4.757, 12.421], [4.12, 5.021, 16.974], [5.239, 1.233, 12.179], [8.991, 2.382, 6.44], [5.299, 9.043, 7.339], [9.316, 6.219, 5.354], [2.223, 0.16, 13.426], [8.963, 0.882, 11.676], [4.609, 7.704, 7.922], [2.204, 5.261, 11.451], [5.146, 2.301, 11.012], [2.045, 0.144, 10.646], [9.418, 9.768, 7.701], [0.061, 1.041, 12.02], [7.067, 5.36, 9.8], [2.817, 6.747, 11.18], [4.451, 5.171, 9.455], [3.86, 3.095, 8.227], [1.38, 1.75, 6.799], [6.755, 5.609, 5.346], [2.869, 4.476, 12.645], [4.541, 7.887, 9.511], [10.026, 8.776, 5.353], [5.055, 3.831, 6.088], [5.472, 3.872, 11.476], [6.266, 2.36, 9.818], [8.08, 2.36, 7.794], [4.221, 7.574, 11.08], [9.659, 5.606, 11.538], [9.178, 7.211, 11.922], [10.437, 7.407, 7.552], [8.132, 1.741, 12.685], [5.292, 5.45, 6.02], [2.692, 6.386, 6.371], [2.795, 1.064, 9.539], [8.342, 5.941, 8.98], [5.429, 6.493, 11.483], [9.595, 5.542, 9.915], [0.071, 2.704, 6.712], [8.96, 0.892, 5.735], [2.082, 4.466, 9.994], [1.322, 0.014, 12.086], [0.678, 5.498, 11.95], [9.82, 8.663, 11.494], [9.948, 10.167, 6.203], [8.339, 5.241, 7.539], [8.464, 3.611, 5.521], [7.459, 1.574, 9.076], [8.658, 1.238, 10.106], [0.667, 9.01, 12.291], [1.699, 2.119, 15.471], [4.161, 2.634, 6.705], [5.199, 0.071, 7.854], [8.218, 5.172, 5.92], [0.951, 0.298, 6.201], [2.693, 2.35, 6.033], [10.4, 7.28, 5.921], [2.547, 5.174, 7.464], [3.906, 0.121, 8.832], [10.306, 8.639, 9.953], [8.208, 7.57, 8.82], [5.4, 6.366, 7.387], [3.919, 6.022, 5.337], [6.625, 0.3, 8.562], [1.715, 1.569, 8.362], [3.604, 2.163, 10.446], [4.995, 1.237, 6.728], [9.597, 8.398, 8.551], [3.162, 4.442, 8.792], [3.12, 7.67, 7.265], [1.366, 6.71, 5.519], [5.649, 5.186, 10.529], [5.364, 8.34, 17.5], [1.814, 9.836, 23.659], [1.816, 6.338, 23.663], [4.61, 8.63, 14.817], [6.394, 4.577, 19.153], [1.813, 2.836, 23.66], [0.358, 1.278, 19.204], [8.337, 8.34, 18.248], [4.304, 1.166, 19.543], [0.424, 6.053, 19.82], [8.933, 3.106, 15.461], [6.208, 3.074, 14.485], [6.949, 3.247, 17.535], [4.22, 4.588, 21.65], [1.305, 0.633, 17.547], [9.469, 4.594, 21.648], [2.965, 8.087, 23.235], [5.496, 9.947, 20.069], [0.624, 9.87, 19.845], [9.473, 8.086, 21.65], [3.148, 4.64, 18.216], [2.962, 1.087, 23.232], [6.74, 1.089, 21.846], [1.179, 0.277, 15.493], [0.379, 9.836, 22.13], [5.63, 6.338, 22.134], [4.706, 8.147, 19.42], [8.217, 9.528, 16.661], [9.466, 1.093, 21.647], [1.494, 4.588, 21.845], [9.506, 9.84, 23.598], [9.504, 2.841, 23.599], [2.434, 9.362, 16.264], [9.507, 6.338, 23.605], [5.599, 5.504, 17.47], [5.677, 6.361, 19.97], [9.043, 3.509, 17.347], [9.452, 6.731, 18.487], [6.744, 4.59, 21.844], [2.883, 7.525, 19.069], [2.506, 2.157, 19.334], [4.42, 1.495, 17.544], [4.216, 1.088, 21.649], [7.067, 6.338, 23.662], [4.257, 9.839, 23.607], [0.395, 7.753, 17.555], [5.861, 2.117, 16.209], [8.211, 1.089, 23.231], [3.543, 9.932, 18.648], [4.257, 6.336, 23.603], [8.216, 8.087, 23.234], [1.499, 8.088, 21.843], [2.962, 4.586, 23.233], [7.063, 2.84, 23.661], [6.747, 8.087, 21.845], [5.626, 2.839, 22.133], [7.065, 9.837, 23.66], [1.731, 8.974, 18.339], [0.712, 3.675, 17.781], [5.627, 9.837, 22.134], [0.255, 3.044, 20.142], [9.271, 1.644, 18.142], [0.377, 2.838, 22.13], [8.306, 4.968, 18.953], [8.214, 4.589, 23.233], [1.491, 1.087, 21.843], [1.533, 4.433, 19.458], [0.379, 6.339, 22.134], [5.542, 2.85, 19.936], [5.658, 7.228, 15.797], [4.222, 8.094, 21.652], [4.253, 2.838, 23.602], [4.597, 0.803, 15.081], [8.03, 3.342, 13.772], [3.77, 6.208, 15.962], [8.67, 9.748, 11.78], [2.47, 7.579, 14.54], [4.166, 3.591, 16.194], [6.178, 5.86, 14.39], [4.36, 10.357, 13.36], [9.414, 5.608, 16.79], [9.819, 10.144, 15.642], [6.731, 0.325, 16.61], [4.247, 8.83, 12.029], [0.36, 6.38, 15.435], [7.436, 6.898, 13.215], [4.42, 9.977, 16.626], [2.507, 2.578, 17.165], [7.462, 8.163, 15.483], [4.465, 3.972, 13.762]]}, "structure_after_r2SCAN": {"cell_angstrom": [10.5, 10.5, 29.0], "elements": "O Si O Si O O O Si Si Si Si O O O O O O O Si O O O O O O O O Si Si O O O Si Si Si Si O O O O O Si O Si Si O O Si O O O Si Si Si O O Si O O O O O O O O O O Si Si O O Si O O O O Hf O Hf O Hf O O O O O O O Hf O O O O Hf O Hf Hf Hf Hf Hf O O O O O O O O Hf Hf O O O O O O O O Hf Hf O O Hf O Hf O O Hf O Hf O Hf O O Hf O Hf O Hf Hf O Hf O O O Sc O O Hg O O Sc O O O O Hg Hg Sc Sc O Hg", "tags": "111000110111011110001100110111010010110011110001111000000001000001000001122112111111121221121221221122221211112111222112122222222112112122121122111111111111111111", "positions_angstrom": [[8.628, 4.799, 12.326], [4.17, 5.643, 16.852], [5.421, 1.234, 12.007], [8.991, 2.382, 6.44], [5.299, 9.043, 7.339], [9.316, 6.219, 5.354], [2.239, 0.381, 13.37], [8.932, 0.886, 11.698], [4.609, 7.704, 7.922], [2.188, 5.243, 11.406], [5.176, 2.369, 10.936], [2.053, 0.166, 10.621], [9.418, 9.768, 7.701], [0.044, 1.094, 11.951], [7.059, 5.416, 9.813], [2.749, 6.753, 11.14], [4.434, 5.191, 9.453], [3.86, 3.095, 8.227], [1.38, 1.75, 6.799], [6.755, 5.609, 5.346], [2.955, 4.427, 12.511], [4.504, 7.928, 9.528], [10.026, 8.776, 5.353], [5.055, 3.831, 6.088], [5.504, 3.907, 11.462], [6.213, 2.462, 9.678], [8.08, 2.36, 7.794], [4.139, 7.6, 11.093], [9.69, 5.628, 11.509], [9.261, 7.235, 11.947], [10.437, 7.407, 7.552], [8.163, 1.669, 12.812], [5.292, 5.45, 6.02], [2.692, 6.386, 6.371], [2.81, 1.089, 9.523], [8.342, 5.941, 8.98], [5.365, 6.53, 11.476], [9.62, 5.569, 9.893], [0.071, 2.704, 6.712], [8.96, 0.892, 5.735], [2.047, 4.452, 9.958], [1.33, 0.113, 12.054], [0.684, 5.458, 11.981], [9.876, 8.698, 11.493], [9.948, 10.167, 6.203], [8.339, 5.241, 7.539], [8.464, 3.611, 5.521], [7.424, 1.602, 9.061], [8.562, 1.296, 10.164], [0.712, 9.092, 12.306], [1.81, 2.625, 15.303], [4.161, 2.634, 6.705], [5.199, 0.071, 7.854], [8.218, 5.172, 5.92], [0.951, 0.298, 6.201], [2.693, 2.35, 6.033], [10.4, 7.28, 5.921], [2.547, 5.174, 7.464], [3.906, 0.121, 8.832], [10.332, 8.632, 9.95], [8.208, 7.57, 8.82], [5.4, 6.366, 7.387], [3.919, 6.022, 5.337], [6.625, 0.3, 8.562], [1.715, 1.569, 8.362], [3.612, 2.182, 10.452], [4.995, 1.237, 6.728], [9.597, 8.398, 8.551], [3.162, 4.442, 8.792], [3.12, 7.67, 7.265], [1.366, 6.71, 5.519], [5.635, 5.229, 10.519], [5.507, 8.955, 17.452], [1.893, 10.461, 23.529], [1.894, 6.963, 23.533], [4.871, 9.25, 14.805], [6.45, 5.186, 19.021], [1.891, 3.46, 23.529], [0.498, 1.854, 19.099], [8.548, 8.988, 18.176], [4.387, 1.788, 19.412], [0.5, 6.656, 19.688], [9.126, 3.511, 15.408], [6.423, 3.607, 14.383], [7.034, 3.844, 17.416], [4.298, 5.213, 21.519], [1.408, 1.171, 17.418], [9.548, 5.218, 21.518], [3.044, 8.711, 23.104], [5.563, 10.579, 19.94], [0.737, 10.445, 19.725], [9.551, 8.71, 21.52], [3.279, 5.24, 18.134], [3.04, 1.711, 23.102], [6.819, 1.713, 21.716], [1.265, 0.795, 15.379], [0.458, 10.461, 22.0], [5.709, 6.962, 22.004], [4.774, 8.756, 19.34], [8.313, 10.123, 16.563], [9.544, 1.717, 21.517], [1.573, 5.213, 21.715], [9.584, 10.465, 23.468], [9.582, 3.465, 23.469], [2.54, 9.845, 16.106], [9.586, 6.962, 23.475], [5.674, 6.123, 17.304], [5.74, 6.965, 19.836], [9.14, 4.052, 17.238], [9.541, 7.301, 18.373], [6.823, 5.214, 21.713], [2.961, 8.108, 18.977], [2.582, 2.755, 19.191], [4.488, 2.102, 17.407], [4.294, 1.712, 21.519], [7.145, 6.962, 23.532], [4.335, 10.464, 23.477], [0.54, 8.27, 17.368], [5.944, 2.71, 16.086], [8.29, 1.713, 23.101], [3.627, 10.516, 18.505], [4.335, 6.96, 23.472], [8.294, 8.712, 23.103], [1.578, 8.712, 21.713], [3.04, 5.21, 23.103], [7.142, 3.464, 23.53], [6.825, 8.711, 21.715], [5.705, 3.464, 22.003], [7.144, 10.461, 23.53], [1.832, 9.537, 18.219], [0.838, 4.282, 17.637], [5.706, 10.461, 22.004], [0.348, 3.65, 20.005], [9.394, 2.22, 18.062], [0.455, 3.463, 22.0], [8.353, 5.626, 18.833], [8.292, 5.213, 23.103], [1.569, 1.712, 21.712], [1.631, 5.029, 19.336], [0.457, 6.964, 22.003], [5.61, 3.46, 19.809], [5.851, 7.822, 15.81], [4.3, 8.718, 21.522], [4.332, 3.462, 23.472], [4.63, 1.375, 14.927], [8.226, 3.392, 13.704], [3.771, 6.897, 15.929], [8.693, 9.746, 11.772], [2.791, 8.135, 14.267], [4.233, 4.235, 16.038], [5.995, 6.461, 14.312], [4.443, 10.706, 13.363], [9.517, 6.153, 16.67], [9.902, 10.69, 15.532], [6.797, 0.911, 16.462], [4.05, 8.791, 12.172], [0.64, 6.908, 15.474], [7.509, 6.996, 13.165], [4.54, 10.573, 16.53], [2.572, 3.156, 16.995], [7.637, 8.636, 15.476], [4.607, 4.633, 13.688]]}, "run_times": ["melt and quench of 2 cells with the learned potential PET-MAD, 64 runs (162 atoms): 2,800 to 8,957 s each on 4 vCPUs (AMD EPYC, Intel Xeon).", "r²SCAN relaxation, 122 runs (162 atoms): 133 to 1,452 s each on 16 vCPUs (AMD EPYC, Intel Xeon).", "HSE06 single point, 2 runs (162 atoms): 422 to 810 s each on 16 vCPUs (AMD EPYC, Intel Xeon)."]}